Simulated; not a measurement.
{"material": "amorphous SiO₂/largely crystalline HfO₂ with an oxide layer of Tc", "family": "dipole layers between amorphous silica and largely crystalline hafnia", "design": {"dopant": "Tc", "codopant": null, "share": 50}, "added_cations_1e14_per_cm2": {"Tc": 7.26}, "method": "Learned potentials made this structure. NEP89 quenched the two films, and PET-MAD relaxed them, and then, with every mass set to 25 u, melted the middle of the stack at 5000 K, held it at 3200 K for 4.5 ps, cooled it to 1400 K in 9 ps and then to 100 K, and relaxed it. r²SCAN at 500 eV (PAW, Γ point, dipole correction) then relaxed it for up to 12 steps, towards 0.12 eV/Å. Atoms tagged 0 stayed where the potentials put them, and those tagged 2 moved as one body. The undoped stacks' and crystalline oxides' values were calculated beforehand in the DFT code, with the same PAW files. A threshold shift is the vacuum step of a blank, which is the same stack with a layer of HfO₂, less this stack's. In trials with Tc alone, no chain of bonds joined the silica to the hafnia in 8 of 11 cells. The shift of such a cell is that of two separate faces with the oxide between them, and not of a bonded gate stack.", "check_against_measurements": "This method missed its check: for six elements, differences between mean shifts were 0.32 V off, where 0.25 was allowed and predicting no change gives 0.44. That supports a large change's direction, and not its size. The other quantities are unchecked. No measured shift was compared for Tc.", "limits": "There is no silicon channel, gate metal or fixed charge, and the layer was put at the interface by hand. The potentials have no explicit long-range electrostatics. PET-MAD's energies favour large dipoles more than r²SCAN's do, so it probably exaggerates differences between layers. The slab's free faces can set its gap. The melt's height is fixed by an assumed volume for each oxide, which the added thickness mostly repeats.", "note": "This is one small glass. Its step scatters from glass to glass by 0.6 to 1.2 V, depending on the layer, so only the mean of many is a prediction. A state's shares are as the DFT code divides it among the atoms, and another division would give other shares.", "zero_of_the_shifts": "The blank only adds HfO₂ to HfO₂, which should shift nothing, yet its vacuum step lies 0.26 ± 0.05 V from that of the stack with no layer, for an unknown cause. So the zero of these shifts is unsure by about that much, and those from the blank were mostly more negative than the measured ones.", "r2SCAN": {"vacuum_step_hafnia_less_silica_eV": 0.177, "slab_gap_eV": 0.881, "highest_filled_state_shares": {"O": 0.95, "Si": 0.0, "Hf": 0.05, "Tc": 0.0}, "lowest_empty_state_shares": {"O": 0.5, "Si": 0.01, "Hf": 0.01, "Tc": 0.48}, "threshold_shift_V": -1.769, "largest_force_left_eV_per_angstrom": 0.385, "dopants": {"Tc": {"effective_coordination_number": 3.87, "oxygen_bond_angstrom": 1.715, "share_of_its_oxygens_on_Si": 0.06, "share_of_its_oxygens_on_Hf": 0.41}}, "Si_O_Si_bridges": 47, "oxygens_on_one_Si": 2, "O_O_bonds": 0}, "structure_from_the_learned_potentials": {"cell_angstrom": [10.5, 10.5, 32.0], "elements": "O O O Si O Si O Si O O O Si Si O Si O Si O O Si O O O Si Si O O O Si Si O Si O Si O Si O Si O Si O O Si O Si O O O O Si O O O O O O O O O O Si O Si O Si O O O O O Si O O O O O Hf O Hf Hf Hf Hf O O O O Hf O O Hf O O Hf O O Hf O O Hf O O O Hf O O O O Hf O Hf Hf O O O Hf O Hf O Hf O Hf O O Hf O O O O O O O O O O Hf Hf O Hf O Hf O O Hf O O Tc Tc O O O O O O Tc O O O O Tc O O Tc O Tc O Tc Tc O O O O O O O O O O O O O", "tags": "000101100101110000010110110111000110101010011011010010101100001101010001111121112211212122222212221121112121221222111212111222212112112122122112111111111111111111111111111111111111", "positions_angstrom": [[5.747, 2.725, 7.434], [1.735, 3.892, 5.465], [0.318, 4.396, 7.612], [6.62, 2.745, 8.805], [6.294, 5.914, 7.294], [4.141, 4.488, 12.538], [1.159, 3.905, 9.981], [0.259, 4.372, 5.984], [9.318, 0.576, 5.204], [7.942, 5.566, 11.975], [5.131, 6.697, 5.198], [9.752, 8.803, 11.054], [0.49, 5.068, 9.069], [0.501, 2.245, 11.949], [8.843, 1.992, 5.864], [10.344, 5.91, 5.581], [7.461, 5.685, 8.396], [9.013, 8.357, 5.844], [1.593, 8.544, 7.568], [6.672, 9.022, 10.74], [6.5, 4.325, 5.243], [5.704, 8.919, 9.459], [10.025, 10.159, 11.947], [5.953, 2.95, 5.845], [1.592, 7.999, 9.083], [2.444, 5.336, 19.63], [3.918, 0.04, 8.43], [9.652, 5.522, 9.931], [9.506, 5.83, 11.545], [4.256, 8.958, 8.765], [9.634, 3.344, 5.374], [9.035, 6.769, 6.046], [1.346, 0.962, 8.236], [1.13, 3.718, 11.589], [8.336, 1.759, 11.65], [6.416, 5.857, 5.665], [0.401, 8.682, 9.924], [2.049, 9.017, 6.085], [7.386, 1.311, 9.106], [10.226, 0.905, 8.267], [6.895, 6.35, 9.745], [4.352, 7.884, 7.537], [3.193, 3.701, 6.193], [1.435, 6.384, 9.029], [6.578, 6.208, 11.326], [0.735, 9.336, 5.228], [3.042, 8.402, 9.713], [6.338, 7.775, 11.75], [9.304, 1.963, 7.433], [7.033, 1.392, 10.728], [8.743, 6.346, 7.618], [9.842, 10.011, 7.54], [0.127, 4.856, 12.233], [4.4, 3.028, 5.28], [8.266, 8.948, 10.388], [3.531, 5.275, 6.674], [5.225, 5.324, 11.642], [2.709, 3.919, 12.019], [7.236, 1.981, 5.529], [2.794, 10.474, 6.193], [9.833, 9.723, 5.94], [7.792, 6.409, 5.09], [9.864, 1.201, 11.403], [2.763, 9.929, 16.27], [3.943, 6.858, 6.301], [9.945, 1.073, 9.815], [7.516, 4.09, 8.713], [9.81, 7.398, 11.883], [2.828, 7.73, 5.487], [3.059, 2.506, 7.316], [2.815, 0.906, 7.545], [6.4, 0.026, 11.338], [5.711, 8.524, 23.233], [5.1, 0.732, 18.183], [2.281, 8.109, 23.32], [2.914, 10.406, 19.139], [0.328, 5.601, 26.479], [0.629, 9.993, 22.246], [7.317, 2.131, 22.513], [0.475, 7.913, 22.565], [2.079, 8.266, 25.375], [7.327, 5.602, 26.479], [4.416, 6.271, 21.346], [9.112, 8.287, 23.241], [7.329, 6.854, 24.896], [3.206, 3.652, 21.688], [9.077, 8.265, 25.378], [4.718, 8.633, 20.32], [7.326, 4.13, 25.092], [5.574, 3.014, 25.382], [0.327, 9.38, 25.092], [9.076, 4.454, 26.907], [7.329, 0.35, 26.485], [7.325, 1.603, 24.904], [5.432, 2.776, 23.227], [0.328, 0.349, 26.486], [5.582, 9.702, 26.907], [2.077, 4.452, 26.909], [1.863, 3.505, 20.118], [9.789, 3.584, 15.991], [7.33, 9.383, 25.088], [0.32, 9.624, 17.349], [3.313, 1.132, 17.566], [4.885, 6.824, 18.088], [5.572, 1.646, 26.858], [6.465, 0.366, 21.771], [2.076, 6.894, 26.847], [0.166, 1.568, 22.653], [5.577, 6.897, 26.849], [3.826, 5.602, 26.478], [1.38, 10.058, 20.369], [3.824, 4.128, 25.089], [9.075, 9.701, 26.91], [9.079, 1.644, 26.858], [3.704, 1.791, 22.616], [6.985, 3.856, 21.539], [3.357, 7.016, 19.607], [2.075, 1.642, 26.86], [5.082, 4.25, 21.229], [5.575, 4.456, 26.904], [4.015, 8.28, 22.238], [7.586, 8.486, 20.959], [0.908, 7.902, 15.397], [2.075, 3.011, 25.384], [0.327, 6.853, 24.894], [3.828, 6.854, 24.894], [2.08, 9.7, 26.905], [2.059, 7.684, 18.062], [9.08, 6.895, 26.851], [2.17, 8.151, 20.844], [0.192, 3.402, 21.456], [0.327, 1.602, 24.902], [1.929, 2.299, 23.355], [2.848, 2.693, 18.617], [9.075, 3.014, 25.383], [5.026, 0.153, 20.086], [3.824, 1.603, 24.902], [5.58, 8.266, 25.375], [8.756, 0.547, 22.876], [3.83, 0.349, 26.485], [3.832, 9.382, 25.091], [8.931, 5.328, 20.442], [7.501, 9.453, 22.824], [0.327, 4.129, 25.092], [4.967, 3.213, 13.153], [9.547, 4.84, 21.918], [8.812, 8.766, 19.729], [6.0, 2.666, 10.384], [8.557, 5.495, 23.097], [3.734, 5.464, 13.772], [3.53, 8.304, 13.304], [4.801, 2.05, 20.791], [9.117, 3.018, 23.179], [8.2, 1.459, 18.97], [1.406, 1.829, 16.544], [7.377, 5.576, 17.667], [0.468, 5.889, 22.111], [1.76, 4.571, 16.367], [1.578, 8.711, 16.706], [5.302, 4.382, 19.212], [9.43, 1.48, 17.824], [5.73, 5.314, 17.78], [4.092, 1.886, 15.632], [4.149, 7.157, 14.356], [7.067, 2.548, 18.403], [4.726, 1.63, 14.049], [0.686, 3.39, 16.897], [3.456, 7.367, 15.883], [6.195, 0.849, 14.186], [5.806, 7.357, 14.51], [10.13, 7.925, 20.558], [3.672, 10.359, 21.936], [8.61, 1.978, 20.582], [9.894, 10.235, 19.677], [5.184, 4.616, 16.347], [8.554, 7.972, 18.297], [0.32, 3.692, 18.602], [7.38, 10.365, 19.18], [1.482, 1.467, 20.896], [3.675, 0.658, 13.193]]}, "structure_after_r2SCAN": {"cell_angstrom": [10.5, 10.5, 32.0], "elements": "O O O Si O Si O Si O O O Si Si O Si O Si O O Si O O O Si Si O O O Si Si O Si O Si O Si O Si O Si O O Si O Si O O O O Si O O O O O O O O O O Si O Si O Si O O O O O Si O O O O O Hf O Hf Hf Hf Hf O O O O Hf O O Hf O O Hf O O Hf O O Hf O O O Hf O O O O Hf O Hf Hf O O O Hf O Hf O Hf O Hf O O Hf O O O O O O O O O O Hf Hf O Hf O Hf O O Hf O O Tc Tc O O O O O O Tc O O O O Tc O O Tc O Tc O Tc Tc O O O O O O O O O O O O O", "tags": "000101100101110000010110110111000110101010011011010010101100001101010001111121112211212122222212221121112121221222111212111222212112112122122112111111111111111111111111111111111111", "positions_angstrom": [[5.747, 2.725, 7.434], [1.735, 3.892, 5.465], [0.318, 4.396, 7.612], [6.614, 2.751, 8.815], [6.294, 5.914, 7.294], [3.991, 4.817, 12.64], [1.15, 3.938, 10.002], [0.259, 4.372, 5.984], [9.318, 0.576, 5.204], [7.907, 5.583, 11.962], [5.131, 6.697, 5.198], [9.743, 8.828, 11.044], [0.472, 5.079, 9.072], [0.498, 2.28, 11.95], [8.843, 1.992, 5.864], [10.344, 5.91, 5.581], [7.461, 5.685, 8.396], [9.013, 8.357, 5.844], [1.593, 8.544, 7.568], [6.671, 9.048, 10.74], [6.5, 4.325, 5.243], [5.699, 8.935, 9.461], [10.023, 10.18, 11.936], [5.953, 2.95, 5.845], [1.584, 8.007, 9.086], [1.549, 5.926, 19.886], [3.918, 0.04, 8.43], [9.624, 5.532, 9.918], [9.462, 5.855, 11.533], [4.253, 8.959, 8.767], [9.634, 3.344, 5.374], [9.035, 6.769, 6.046], [1.346, 0.962, 8.236], [1.097, 3.771, 11.614], [8.34, 1.781, 11.638], [6.416, 5.857, 5.665], [0.395, 8.706, 9.913], [2.049, 9.017, 6.085], [7.377, 1.317, 9.107], [10.226, 0.905, 8.267], [6.864, 6.346, 9.736], [4.352, 7.884, 7.537], [3.193, 3.701, 6.193], [1.414, 6.397, 9.026], [6.548, 6.23, 11.324], [0.735, 9.336, 5.228], [3.039, 8.396, 9.711], [6.338, 7.8, 11.744], [9.304, 1.963, 7.433], [7.03, 1.409, 10.735], [8.743, 6.346, 7.618], [9.842, 10.011, 7.54], [0.059, 4.877, 12.237], [4.4, 3.028, 5.28], [8.26, 8.977, 10.371], [3.531, 5.275, 6.674], [5.185, 5.383, 11.677], [2.641, 4.089, 12.089], [7.236, 1.981, 5.529], [2.794, 10.474, 6.193], [9.833, 9.723, 5.94], [7.792, 6.409, 5.09], [9.869, 1.226, 11.403], [2.187, 10.576, 16.502], [3.943, 6.858, 6.301], [9.953, 1.092, 9.813], [7.516, 4.09, 8.713], [9.785, 7.418, 11.858], [2.828, 7.73, 5.487], [3.059, 2.506, 7.316], [2.815, 0.906, 7.545], [6.403, 0.044, 11.346], [4.659, 9.135, 23.47], [4.302, 1.402, 18.618], [1.207, 8.718, 23.565], [2.005, 11.007, 19.318], [-0.758, 6.233, 26.734], [-0.535, 10.523, 22.414], [6.267, 2.629, 22.913], [-0.606, 8.427, 22.878], [0.993, 8.897, 25.63], [6.24, 6.234, 26.734], [3.488, 6.774, 21.644], [8.029, 8.803, 23.488], [6.242, 7.486, 25.151], [2.2, 4.292, 22.002], [7.991, 8.897, 25.632], [3.736, 9.177, 20.669], [6.239, 4.762, 25.346], [4.488, 3.646, 25.636], [-0.76, 10.012, 25.347], [7.989, 5.086, 27.162], [6.242, 0.981, 26.74], [6.239, 2.235, 25.159], [4.356, 3.409, 23.455], [-0.759, 0.98, 26.741], [4.495, 10.334, 27.162], [0.991, 5.083, 27.164], [0.894, 4.123, 20.419], [9.239, 4.285, 16.129], [6.244, 10.014, 25.343], [-0.461, 9.978, 17.021], [2.525, 1.78, 17.891], [4.144, 7.292, 18.455], [4.486, 2.278, 27.113], [5.487, 0.954, 21.956], [0.989, 7.526, 27.102], [-0.924, 2.12, 22.875], [4.491, 7.528, 27.104], [2.74, 6.233, 26.732], [0.829, 10.655, 20.891], [2.737, 4.76, 25.344], [7.989, 10.332, 27.165], [7.992, 2.276, 27.113], [2.535, 2.4, 22.892], [6.062, 4.175, 21.703], [2.487, 7.578, 19.812], [0.988, 2.273, 27.115], [4.136, 4.685, 21.562], [4.488, 5.088, 27.158], [2.998, 8.605, 22.558], [6.822, 9.261, 21.069], [0.867, 8.37, 15.286], [0.989, 3.643, 25.639], [-0.76, 7.485, 25.149], [2.741, 7.486, 25.149], [0.993, 10.331, 27.16], [1.484, 8.283, 18.082], [7.993, 7.526, 27.106], [1.23, 8.608, 21.075], [-0.83, 3.964, 21.678], [-0.76, 2.233, 25.157], [0.801, 2.955, 23.626], [1.923, 3.298, 18.934], [7.989, 3.645, 25.638], [4.044, 0.719, 20.444], [2.738, 2.234, 25.157], [4.494, 8.897, 25.63], [7.666, 1.072, 23.294], [2.743, 0.98, 26.74], [2.745, 10.013, 25.346], [7.942, 5.831, 20.69], [6.479, 9.974, 23.009], [-0.759, 4.76, 25.347], [4.704, 3.676, 13.595], [8.477, 5.353, 22.196], [8.163, 9.217, 19.909], [5.998, 2.681, 10.388], [7.374, 5.999, 23.282], [3.492, 6.068, 13.554], [4.031, 8.915, 13.404], [3.677, 2.591, 21.114], [8.077, 3.589, 23.421], [7.66, 1.972, 19.254], [0.809, 2.534, 16.684], [6.598, 5.999, 18.106], [-0.609, 6.386, 22.524], [1.151, 5.299, 16.744], [1.021, 9.277, 16.699], [4.426, 4.796, 19.506], [8.948, 2.05, 18.168], [4.949, 5.766, 18.145], [3.621, 2.451, 16.014], [4.245, 7.566, 14.377], [6.537, 3.136, 18.83], [4.233, 2.123, 14.451], [0.063, 4.078, 17.135], [3.523, 7.855, 15.863], [5.566, 1.125, 14.556], [5.884, 7.293, 14.616], [9.153, 8.15, 20.85], [2.523, 10.883, 22.157], [8.077, 2.155, 20.953], [9.442, 10.431, 19.699], [4.46, 5.114, 16.669], [7.808, 8.417, 18.497], [-0.514, 4.37, 18.788], [6.893, 10.891, 19.146], [0.675, 2.101, 21.292], [3.06, 1.35, 13.554]]}, "run_times": ["melt and quench of 2 cells with the learned potential PET-MAD, 64 runs (180 atoms): 2,883 to 8,793 s each on 4 vCPUs (AMD EPYC, Intel Xeon).", "r²SCAN relaxation, 114 runs (180 atoms): 167 to 1,161 s each on 16 vCPUs (AMD EPYC, Intel Xeon).", "HSE06 single point, 4 runs (180 atoms): 916 to 1,909 s each on 16 vCPUs (AMD EPYC, Intel Xeon).", "r²SCAN relaxation (180 atoms): 895 s on 16 vCPUs (AMD EPYC)."]}